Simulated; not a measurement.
{"material": "amorphous SiO₂/largely crystalline HfO₂ with an oxide layer of 50% B and 50% Lu", "family": "dipole layers between amorphous silica and largely crystalline hafnia", "design": {"dopant": "B", "codopant": "Lu", "share": 50}, "added_cations_1e14_per_cm2": {"B": 3.63, "Lu": 3.63}, "method": "Learned potentials made this structure. NEP89 quenched the two films, and PET-MAD relaxed them, and then, with every mass set to 25 u, melted the middle of the stack at 5000 K, held it at 3200 K for 4.5 ps, cooled it to 1400 K in 9 ps and then to 100 K, and relaxed it. r²SCAN at 500 eV (PAW, Γ point, dipole correction) then relaxed it for up to 12 steps, towards 0.12 eV/Å. Atoms tagged 0 stayed where the potentials put them, and those tagged 2 moved as one body. The undoped stacks' and crystalline oxides' values were calculated beforehand in the DFT code, with the same PAW files. A threshold shift is the vacuum step of a blank, which is the same stack with a layer of HfO₂, less this stack's.", "check_against_measurements": "This method missed its check: for six elements, differences between mean shifts were 0.32 V off, where 0.25 was allowed and predicting no change gives 0.44. That supports a large change's direction, and not its size. The other quantities are unchecked. No measured shift was compared for B. No measured shift was compared for Lu.", "limits": "There is no silicon channel, gate metal or fixed charge, and the layer was put at the interface by hand. The potentials have no explicit long-range electrostatics. PET-MAD's energies favour large dipoles more than r²SCAN's do, so it probably exaggerates differences between layers. The slab's free faces can set its gap. The melt's height is fixed by an assumed volume for each oxide, which the added thickness mostly repeats.", "note": "This is one small glass. Its step scatters from glass to glass by 0.6 to 1.2 V, depending on the layer, so only the mean of many is a prediction. A state's shares are as the DFT code divides it among the atoms, and another division would give other shares.", "zero_of_the_shifts": "The blank only adds HfO₂ to HfO₂, which should shift nothing, yet its vacuum step lies 0.26 ± 0.05 V from that of the stack with no layer, for an unknown cause. So the zero of these shifts is unsure by about that much, and those from the blank were mostly more negative than the measured ones. This layer's mean shift is negative from the blank and positive from the stack with no layer, so the calculation doesn't show which way it moves a threshold.", "threshold_shift_of_all_cells_V": {"mean": -0.141, "standard_error": 0.079, "cells": 125, "mean_from_the_stack_with_no_layer": 0.133}, "r2SCAN": {"vacuum_step_hafnia_less_silica_eV": -1.126, "slab_gap_eV": 4.24, "highest_filled_state_shares": {"Si": 0.0, "O": 0.94, "Hf": 0.04, "B": 0.01, "Lu": 0.01}, "lowest_empty_state_shares": {"Si": 0.0, "O": 0.4, "Hf": 0.6, "B": 0.0, "Lu": 0.01}, "threshold_shift_V": -0.706, "largest_force_left_eV_per_angstrom": 0.25, "dopants": {"B": {"effective_coordination_number": 2.97, "oxygen_bond_angstrom": 1.376, "share_of_its_oxygens_on_Si": 0.25, "share_of_its_oxygens_on_Hf": 0.83}, "Lu": {"effective_coordination_number": 5.71, "oxygen_bond_angstrom": 2.237, "share_of_its_oxygens_on_Si": 0.41, "share_of_its_oxygens_on_Hf": 0.86}}, "Si_O_Si_bridges": 41, "oxygens_on_one_Si": 15, "O_O_bonds": 0}, "structure_from_the_learned_potentials": {"cell_angstrom": [10.5, 10.5, 29.0], "elements": "Si O O O O Si O Si O O O O O O O O Si O O O O Si Si O Si Si Si Si O O O O O O O O O Si O O O Si Si O O O Si O Si Si Si Si O O Si O O O O O O O Si Si O O Si Si O Si O O Hf O O O Hf O O Hf O Hf Hf Hf O O O Hf Hf Hf O O O O O O O O O O O Hf O Hf Hf O O O Hf Hf O Hf O Hf O O O O O Hf Hf O O O O O Hf O O O O Hf Hf O Hf O O O O O O O Hf Hf O O O O O B Lu Lu O B O O B O O Lu Lu B O O", "tags": "11111001100110100000000001110111011111111100100110011011011010110000000121211111112121121212121212212222112111111121222221222111221221112222122211111111111111111111", "positions_angstrom": [[2.5, 9.618, 11.027], [4.61, 1.978, 12.644], [7.943, 9.578, 12.998], [2.22, 8.01, 11.208], [3.934, 10.189, 10.509], [8.188, 0.898, 6.879], [1.486, 5.811, 5.23], [7.668, 9.825, 14.706], [7.461, 5.509, 11.806], [5.612, 6.841, 7.226], [10.018, 4.666, 8.489], [8.518, 3.483, 10.296], [7.58, 6.259, 14.238], [2.063, 1.444, 7.85], [8.781, 9.284, 10.502], [3.98, 1.221, 5.901], [5.26, 0.381, 6.472], [0.76, 6.857, 7.545], [5.217, 0.581, 8.072], [10.128, 4.132, 5.983], [8.543, 2.496, 7.206], [6.962, 6.324, 8.025], [1.515, 7.2, 6.139], [6.756, 0.891, 6.067], [4.861, 9.972, 9.181], [1.619, 6.515, 11.244], [9.714, 2.476, 10.768], [7.773, 2.145, 14.944], [9.312, 0.175, 5.905], [3.21, 5.678, 15.823], [6.118, 3.383, 11.108], [0.103, 6.311, 11.997], [3.102, 7.544, 6.353], [7.111, 9.562, 16.47], [8.523, 0.698, 14.908], [2.239, 10.431, 12.452], [6.27, 9.461, 9.8], [0.68, 4.745, 12.577], [1.447, 10.227, 9.991], [0.003, 1.8, 9.476], [6.686, 5.375, 9.346], [5.793, 3.05, 12.684], [1.259, 4.335, 5.943], [4.125, 8.691, 8.488], [1.571, 5.881, 9.77], [7.865, 5.227, 7.16], [2.407, 1.551, 6.22], [5.488, 7.081, 12.883], [6.494, 5.83, 13.109], [0.943, 5.465, 8.366], [9.067, 4.085, 7.238], [7.758, 9.18, 9.231], [9.554, 6.119, 16.169], [0.387, 9.993, 7.769], [9.035, 10.079, 11.926], [6.8, 2.099, 16.261], [1.448, 0.438, 5.524], [9.162, 1.194, 11.625], [5.573, 4.516, 13.371], [7.754, 7.709, 8.458], [0.179, 3.441, 11.732], [8.077, 10.421, 8.224], [7.217, 4.449, 10.585], [4.469, 5.403, 16.774], [0.643, 8.482, 5.586], [5.111, 9.277, 6.148], [0.287, 9.986, 6.146], [4.492, 8.036, 7.031], [2.027, 2.975, 5.486], [0.948, 0.635, 8.77], [1.867, 4.512, 7.446], [2.203, 5.27, 12.171], [8.413, 9.672, 22.232], [0.769, 2.878, 19.633], [4.532, 9.665, 23.718], [6.524, 3.962, 19.21], [1.754, 0.589, 16.289], [8.284, 0.665, 18.446], [0.124, 10.451, 17.313], [2.172, 3.248, 18.271], [3.093, 9.56, 16.311], [4.246, 7.914, 19.45], [0.578, 0.911, 23.329], [2.885, 7.635, 16.45], [7.298, 0.923, 21.948], [0.514, 6.081, 20.108], [10.252, 7.68, 17.841], [5.83, 0.918, 23.342], [7.393, 2.52, 18.245], [3.17, 6.156, 22.238], [3.084, 9.572, 20.218], [1.723, 9.658, 23.756], [3.448, 6.134, 20.174], [4.532, 6.16, 23.719], [9.026, 3.733, 17.736], [1.725, 6.156, 23.756], [2.691, 1.205, 18.144], [6.978, 6.172, 23.77], [1.727, 2.657, 23.755], [3.715, 1.204, 15.332], [4.582, 4.416, 21.754], [0.58, 7.909, 23.333], [4.578, 0.913, 21.757], [0.579, 4.409, 23.332], [4.245, 0.348, 13.686], [4.96, 9.604, 18.568], [4.535, 2.668, 23.711], [8.345, 6.053, 19.981], [10.313, 4.104, 16.16], [0.701, 7.895, 19.701], [3.936, 4.329, 17.921], [4.104, 0.787, 19.544], [6.028, 10.337, 14.473], [9.916, 4.482, 19.524], [9.825, 0.923, 21.745], [3.55, 2.837, 20.04], [9.83, 7.917, 21.749], [4.582, 7.908, 21.76], [9.782, 9.672, 23.703], [5.829, 4.418, 23.344], [8.416, 6.172, 22.237], [4.549, 6.92, 17.578], [7.3, 7.92, 21.952], [6.978, 2.67, 23.764], [6.975, 9.67, 23.761], [9.734, 9.389, 19.665], [4.856, 4.656, 19.766], [5.566, 1.549, 18.466], [2.052, 0.908, 21.941], [9.784, 6.167, 23.71], [8.678, 2.707, 20.094], [8.414, 2.673, 22.233], [3.168, 9.659, 22.239], [2.34, 7.847, 18.431], [8.882, 9.399, 17.677], [8.932, 3.22, 15.117], [9.827, 4.42, 21.748], [2.056, 7.907, 21.948], [7.3, 4.425, 21.953], [2.052, 4.408, 21.942], [1.262, 2.64, 16.48], [9.786, 2.668, 23.705], [5.831, 7.916, 23.346], [3.168, 2.66, 22.234], [7.584, 7.593, 18.25], [0.851, 4.765, 17.88], [8.674, 8.514, 15.183], [1.034, 0.22, 14.439], [5.98, 5.186, 16.372], [1.039, 10.279, 13.197], [10.075, 1.074, 19.572], [5.328, 0.27, 16.683], [4.949, 7.714, 15.152], [7.336, 6.727, 19.315], [5.998, 6.562, 19.721], [0.003, 9.609, 12.551], [10.458, 7.058, 16.646], [0.92, 7.451, 15.745], [7.028, 2.405, 13.521], [6.809, 7.145, 16.192], [9.608, 6.908, 14.085], [4.809, 7.883, 13.786], [0.277, 4.863, 14.119], [4.004, 8.86, 13.307]]}, "structure_after_r2SCAN": {"cell_angstrom": [10.5, 10.5, 29.0], "elements": "Si O O O O Si O Si O O O O O O O O Si O O O O Si Si O Si Si Si Si O O O O O O O O O Si O O O Si Si O O O Si O Si Si Si Si O O Si O O O O O O O Si Si O O Si Si O Si O O Hf O O O Hf O O Hf O Hf Hf Hf O O O Hf Hf Hf O O O O O O O O O O O Hf O Hf Hf O O O Hf Hf O Hf O Hf O O O O O Hf Hf O O O O O Hf O O O O Hf Hf O Hf O O O O O O O Hf Hf O O O O O B Lu Lu O B O O B O O Lu Lu B O O", "tags": "11111001100110100000000001110111011111111100100110011011011010110000000121211111112121121212121212212222112111111121222221222111221221112222122211111111111111111111", "positions_angstrom": [[2.556, 9.638, 11.038], [4.349, 2.071, 12.699], [7.841, 9.55, 12.846], [2.192, 8.038, 11.148], [3.912, 10.317, 10.434], [8.188, 0.898, 6.879], [1.486, 5.811, 5.23], [7.522, 9.918, 14.49], [7.424, 5.386, 11.693], [5.612, 6.841, 7.226], [10.018, 4.666, 8.489], [8.364, 3.387, 10.138], [7.415, 6.482, 13.972], [2.063, 1.444, 7.85], [8.803, 9.267, 10.447], [3.98, 1.221, 5.901], [5.26, 0.381, 6.472], [0.76, 6.857, 7.545], [5.217, 0.581, 8.072], [10.128, 4.132, 5.983], [8.543, 2.496, 7.206], [6.962, 6.324, 8.025], [1.515, 7.2, 6.139], [6.756, 0.891, 6.067], [4.861, 9.972, 9.181], [1.599, 6.559, 11.149], [9.616, 2.48, 10.663], [7.679, 2.265, 14.657], [9.312, 0.175, 5.905], [3.026, 5.846, 15.39], [5.904, 3.361, 10.958], [0.019, 6.383, 11.74], [3.102, 7.544, 6.353], [6.911, 9.584, 16.133], [8.367, 0.795, 14.695], [2.147, 10.506, 12.401], [6.268, 9.45, 9.798], [0.531, 4.836, 12.389], [1.463, 10.239, 9.991], [-0.038, 1.791, 9.428], [6.594, 5.353, 9.284], [5.577, 3.089, 12.549], [1.259, 4.335, 5.943], [4.125, 8.691, 8.488], [1.674, 5.876, 9.708], [7.865, 5.227, 7.16], [2.407, 1.551, 6.22], [5.388, 7.081, 12.44], [6.382, 5.868, 12.874], [0.943, 5.465, 8.366], [9.067, 4.085, 7.238], [7.748, 9.176, 9.21], [9.331, 6.256, 15.886], [0.387, 9.993, 7.769], [8.973, 10.112, 11.837], [6.735, 2.328, 15.994], [1.448, 0.438, 5.524], [9.074, 1.216, 11.548], [5.432, 4.588, 13.197], [7.754, 7.709, 8.458], [0.043, 3.514, 11.579], [8.077, 10.421, 8.224], [7.086, 4.357, 10.473], [4.266, 5.538, 16.355], [0.643, 8.482, 5.586], [5.111, 9.277, 6.148], [0.287, 9.986, 6.146], [4.492, 8.036, 7.031], [2.027, 2.975, 5.486], [0.948, 0.635, 8.77], [1.867, 4.512, 7.446], [2.093, 5.318, 12.123], [8.21, 9.839, 21.83], [0.571, 3.059, 19.286], [4.329, 9.832, 23.316], [6.348, 4.266, 18.777], [1.578, 0.783, 15.924], [8.124, 0.796, 18.004], [0.003, 10.602, 16.945], [1.981, 3.402, 17.923], [2.562, 9.61, 15.089], [4.085, 8.087, 18.989], [0.375, 1.078, 22.927], [2.746, 7.816, 15.895], [7.095, 1.09, 21.546], [0.37, 6.304, 19.714], [10.138, 7.832, 17.483], [5.626, 1.085, 22.94], [7.266, 2.751, 17.995], [2.967, 6.323, 21.836], [2.889, 9.691, 19.813], [1.52, 9.825, 23.354], [3.252, 6.344, 19.732], [4.329, 6.327, 23.317], [8.87, 3.924, 17.405], [1.522, 6.322, 23.354], [2.394, 1.319, 17.866], [6.774, 6.339, 23.368], [1.524, 2.824, 23.353], [3.672, 1.29, 15.418], [4.379, 4.583, 21.352], [0.377, 8.076, 22.931], [4.375, 1.08, 21.355], [0.376, 4.575, 22.93], [3.999, 0.368, 13.671], [4.687, 9.816, 18.07], [4.332, 2.835, 23.309], [8.158, 6.204, 19.617], [10.151, 4.27, 15.83], [0.637, 8.109, 19.276], [3.725, 4.502, 17.523], [3.877, 0.953, 19.172], [5.89, 10.497, 14.221], [9.782, 4.701, 19.166], [9.622, 1.09, 21.343], [3.354, 3.016, 19.646], [9.626, 8.084, 21.347], [4.379, 8.075, 21.358], [9.579, 9.839, 23.301], [5.626, 4.585, 22.942], [8.212, 6.339, 21.836], [4.424, 7.088, 17.106], [7.097, 8.087, 21.55], [6.775, 2.836, 23.362], [6.772, 9.836, 23.359], [9.661, 9.552, 19.266], [4.648, 4.836, 19.366], [5.453, 1.756, 18.3], [1.848, 1.075, 21.539], [9.581, 6.333, 23.309], [8.474, 2.853, 19.712], [8.21, 2.84, 21.831], [2.965, 9.826, 21.837], [2.237, 8.122, 17.875], [8.77, 9.51, 17.253], [8.854, 3.319, 14.75], [9.624, 4.587, 21.346], [1.853, 8.074, 21.546], [7.097, 4.592, 21.551], [1.849, 4.575, 21.54], [1.119, 2.82, 16.13], [9.583, 2.835, 23.303], [5.628, 8.082, 22.944], [2.965, 2.827, 21.832], [7.44, 7.755, 17.908], [0.71, 4.944, 17.537], [8.705, 8.733, 15.058], [0.779, 0.874, 14.063], [5.77, 5.284, 15.958], [0.895, 10.548, 13.041], [9.919, 1.213, 19.147], [5.429, 0.604, 16.454], [4.791, 7.86, 14.651], [7.16, 6.895, 18.956], [5.813, 6.768, 19.336], [-0.084, 9.686, 12.534], [10.295, 7.146, 16.32], [0.756, 7.455, 15.39], [6.894, 2.463, 13.26], [6.593, 7.236, 15.892], [9.478, 7.134, 13.81], [4.748, 7.988, 13.266], [0.074, 5.052, 13.895], [4.076, 9.024, 12.7]]}, "run_times": ["melt and quench of 2 cells with the learned potential PET-MAD, 64 runs (164 atoms): 3,859 to 5,714 s each on 4 vCPUs (AMD EPYC, Intel Xeon).", "r²SCAN relaxation, 127 runs (164 atoms): 118 to 786 s each on 16 vCPUs (AMD EPYC, Intel Xeon).", "HSE06 single point, 4 runs (164 atoms): 453 to 815 s each on 16 vCPUs (AMD EPYC, Intel Xeon)."]}